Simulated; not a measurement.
{"formula": "CsYCdSe3", "space_group": "Cmcm", "property": "point defect", "of": {"defect": "Cd on Y's site"}, "method": {"name": "r²SCAN+rVV10 supercell at one k-point, searched from several starting structures in PBEsol, corrected for its size, and set against HSE06's band edges", "program": "VASP 6.6.1, with our DFT code for the band edges and the permittivity, and pydefect 0.10.1 for the correction", "known_error": "This sort of defect wasn't checked systematically, but donors' levels deeper than 0.1 eV were 0.4 eV from measured ones on average, and anion vacancies' 0.6 eV, and localised holes were up to 0.8 eV too deep; formation energies were 0.5 eV off for Schottky and Frenkel pairs, nearly all in halides, and a like calculation of neutral oxygen vacancies was 0.8 eV off."}, "notes": ["Charges from +1 to −1 were calculated, in a supercell of 48 atoms whose images lie 10.2 Å apart. There, at one mean-value k-point, away from Γ, VASP relaxed ten defect structures with PBEsol, and then, with r²SCAN+rVV10, the best at each charge that the defect held. A relaxation stops, often at its first step in the second functional, once it is predicted to gain under 4 meV more in the first or 8 meV in the second, and that gain is counted. One that runs out of steps may have up to 50 meV left. The size correction (after Kumagai and Oba) uses a static permittivity of 7.0 to 13.3 by axis.", "This Cd has no valence electron left to give once the defect's charge is −1, so at +1 the further holes are on the host's atoms. Only the nearest neighbours are listed, so longer bonds may be left out. HSE06 often makes so wide a gap too narrow, by a few tenths of an eV or, in the widest, by over 2 eV, so levels may lie further from one edge or both than is given, and one just inside the true gap may be missed. The edges' error also passes into the formation energies of charged states, and of those with a shallow or localised carrier.", "The remaining notes are on the crystal's structure and ground state.", "The gap in r²SCAN+rVV10 is typically 20 to 30% too narrow, by our tests."], "caution": "Some of these results are doubtful; see the notes after them.", "structure": {"cell": {"a": 4.247, "b": 15.82, "c": 11.094}, "sites": [["Cs", "4c", 0, 0.2571, 0.25], ["Y", "4a", 0, 0, 0], ["Cd", "4c", 0, 0.5431, 0.25], ["Se", "4c", 0, 0.9407, 0.25], ["Se", "8f", 0, 0.379, 0.5444]], "relaxed_in": "r²SCAN+rVV10", "starting_structure": "a measured one from the Crystallography Open Database"}, "values": {"host_band_gap_eV": 3.14, "stable_charges": [1, 0, -1], "transition_levels": [{"charges": "+1/0", "above_valence_band_eV": null, "below_conduction_band_eV": null}, {"charges": "0/-1", "above_valence_band_eV": 0.81, "below_conduction_band_eV": 2.33, "kind": "hole localised at the defect"}], "formation_energy_with_fermi_level_at_valence_band_top_eV": {"+1": 0.8, "0": 0.86, "-1": 1.67}, "formation_energy_with_fermi_level_in_mid_gap_eV": 0.1, "growth_for_these_energies": {"favours_the_defect": "most", "chemical_potentials_from_elements_at_0_K_eV": {"Cd": -1.41, "Y": -5.6}, "in_equilibrium_with": ["solid CdSe from the Materials Project", "solid Cs₂Cd₃Se₄ (structure by analogy)", "solid CsYSe₄ from Alexandria"]}, "opposite_growth": {"chemical_potentials_from_elements_at_0_K_eV": {"Cd": 0.0, "Y": -3.35}, "in_equilibrium_with": ["elemental Cd", "solid CsYSe₂ (structure by analogy)", "solid CsY₃Se₅ (structure by analogy)"], "adds_to_formation_energy_eV": 0.84}, "unpaired_electrons": {"+1": 0, "0": 1, "-1": 0}, "capture_of_a_carrier": {"charge_before": 0, "captures": "electron", "zero_phonon_line_eV": 2.33, "relaxation_energy_eV": 0.84, "mean_phonon_energy_meV": 16, "huang_rhys_factor": 54.3, "classical_barrier_to_nonradiative_capture_eV": 0.65, "emission_peak_if_radiative_eV": 1.49, "emission_width_at_300_K_eV": 0.5}}, "ground_state": {"method": "r²SCAN+rVV10", "program": "our DFT code", "energy_above_hull_meV_per_atom": 0, "magnetic_order": "none"}, "notes_on_the_results": {"notes": ["Aligned by the mean electrostatic potential, HSE06's valence-band top lies 0.28 eV below r²SCAN+rVV10's, and its conduction-band bottom 0.19 eV above r²SCAN+rVV10's, whose gap is 2.66 eV with the supercell's settings. Unless it is said below, a deep level stays put while those edges move, so its depth changes by that edge's shift.", "The level (+1/0) isn't settled, since if the localised hole comes out too deep, it comes out too near the valence band. The crossing (+1/−1) doesn't depend on that, and lies 0.44 eV above the valence-band top. At the level (0/−1) the hole is localised on a pair of Se that were 3.95 Å apart. Its energy is taken from the orbital that it empties, in the distorted cell with that orbital filled, since r²SCAN would spread it out, and moves with the valence-band top from r²SCAN to HSE06.", "At a charge of −1, it has 6 Se at 2.86 to 3.03 Å, where Y had 6 Se at 2.90 to 2.93 Å. At a charge of +1, it has 6 Se at 2.65 to 3.04 Å, where Y had 6 Se at 2.90 to 2.93 Å, and lies 0.7 Å off the site, and 2 Se atoms have moved 0.8 Å towards the defect's site, and two Se have formed a bond of 2.44 Å. At a charge of 0 the defect has the localised hole. It is shared by two Se, which close from 3.95 to 3.31 Å and hold 43% of its orbital each.", "At a charge of 0 the defect can capture an electron from the conduction-band bottom, which frees 2.33 eV. The atoms then move, by 6.8 amu^½ Å in mass-weighted distance, and give 0.84 eV to phonons, so the emission peaks at 1.49 eV. Of that relaxation, 0.18 eV is the correction for the cell's size, mostly for the ions' polarisation beyond it. The motion and its forces are only those within the cell. By the forces that set off that motion, the phonons' mean energy is 16 meV, and so the Huang–Rhys factor is 54. That makes the band 0.27 eV wide at half its height in the cold, and 0.50 eV at 300 K. The two states' parabolas cross 0.65 eV up, which is the classical barrier to capture without light. Any error in HSE06's gap passes into these energies. Stiff modes rule the phonons' mean energy, so the Huang–Rhys factor is a lower bound. In our tests in GaN, this method's emission peaks were 0.15 to 0.9 eV too low.", "These numbers aren't settled, and are only for information. Counted from the valence-band top, the runs put the level (+1/0) at 0.06 eV.", "With the Fermi level less than 1.47 eV below the conduction-band bottom its energy is below zero, so it would form until it had pushed the Fermi level back."]}, "run_times": {"this_property": ["Our DFT code, r²SCAN single point, 2 runs (12 atoms): 15 s (24 k-points) and 19 s (120 k-points) on 4 vCPUs (AMD EPYC).", "Our DFT code, r²SCAN single point with band energies (12 atoms, 24 k-points, bands at 49 k-points): 9 s on 16 vCPUs (Intel Xeon).", "Our DFT code, r²SCAN single point with band energies (12 atoms, 24 k-points, bands at 8 k-points): 12 s on 4 vCPUs (AMD EPYC).", "Our DFT code, HSE06 single point with band energies (12 atoms, 24 k-points, bands at 1 k-point): 77 s on 16 vCPUs (AMD EPYC).", "Our DFT code, r²SCAN single point with band energies (12 atoms, 81 k-points, bands at 4 k-points): 21 s on 4 vCPUs (Intel Xeon).", "Our DFT code, r²SCAN DFPT Γ-point phonons, permittivity and Born charges with their ground state (12 atoms, 40 k-points, further k-points of its own for the field's response): 59 s on 16 vCPUs (AMD EPYC).", "pydefect, finite-size charge corrections, 16 runs: 1 to 4 s each on 4 vCPUs, summing to 32 s.", "Its runs, timed or not, include those on the perfect crystal, and any on an element, but not those behind its hull of competing phases."]}}